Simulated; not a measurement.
{"formula": "UTaO5", "space_group": "P222_1", "property": "refractive index and optical absorption", "method": {"name": "r²SCAN+U by independent particles, moved to HSE06's gap, without excitons, local fields, phonons or spin–orbit coupling", "program": "dft", "known_error": "We have no test on magnets, and in our tests on 54 other crystals with direct gaps over 1.2 eV, it missed the refractive index measured below the gap by 3% on average."}, "notes": ["In a magnet one shift for all transitions is crude, and those within an ion's own shell, which colour many such crystals, are missing. With uranium, spin–orbit coupling could lower the edge by anything from almost nothing to about 1.2 eV, and no value from this spectrum is corrected for that. If p, d or f levels of uranium form a band edge, spin–orbit coupling mixes them, which can brighten a weak or forbidden transition, though not one that parity forbids, and can shrink the spread between polarisations. r²SCAN+U misplaces the f levels of uranium, so the transitions from or to them are unreliable.", "Spin–orbit coupling, which is left out, splits a partly filled f shell, and may change the gap and this spectrum markedly.", "The onsets share the error of HSE06's gap. We have no test on such magnets, and in our tests on four magnetic dioxides of actinides HSE06 missed the measured gap by 0.3 eV on average.", "The remaining notes are on the crystal's structure and ground state.", "The ground state's moments on uranium are the spins alone, without the orbital moments that spin–orbit coupling brings. The real moments on uranium, and their order, may be quite different, or they may vanish.", "In our tests on UO₂, CeO₂ and CeF₃, the gap in r²SCAN+U was about 1 to 3 eV too narrow (against the measured gaps in Chen and Kaltsoyannis, J. Phys. Chem. C 126, 11426, 2022; Lukens et al., Chemical Science, 2023; and Itoh et al., Journal of Luminescence, 2009).", "With spin–orbit coupling a gap in r²SCAN+U is usually too narrow, so it needn't be nearer the real one than the gap without.", "r²SCAN+U can choose the wrong magnetic order, or give one to a crystal that really has none."], "values": {"refractive_index_at_long_wavelengths": 2.12, "electronic_permittivity": 4.51, "refractive_index_at_589_nm": 2.18, "refractive_index_at_589_nm_by_polarisation": {"along a": 2.27, "along b": 2.12, "along c": 2.15}, "birefringence_at_long_wavelengths": 0.146, "birefringence_at_589_nm": 0.153, "abbe_number": 25, "onset_of_direct_absorption_at_1_per_μm_eV": 3.69, "onset_above_band_gap_eV": 0.51, "onset_of_direct_absorption_at_10_per_μm_eV": 4.58, "direct_absorption_at_589_nm_per_μm": 0, "efficiency_of_an_ideal_solar_cell_0.5_μm_thick_by_direct_absorption_percent": 0.6}, "structure": {"cell": {"a": 4.073, "b": 6.465, "c": 7.486}, "sites": [["U", "2c", 0, 0.4578, 0.25], ["Ta", "2a", 0.9292, 0, 0], ["O", "2a", 0.4868, 0, 0], ["O", "2c", 0, 0.0854, 0.25], ["O", "2d", 0.5, 0.4522, 0.25], ["O", "4e", 0.0091, 0.3037, 0.5436]], "relaxed_in": "r²SCAN+U (U = 1 eV on uranium)", "starting_structure": "a calculated one, made by putting other elements into a structure from the Materials Project or the Crystallography Open Database and relaxing it with the learned potential PET-OMat"}, "ground_state": {"method": "r²SCAN+U", "program": "dft", "energy_above_hull_meV_per_atom": 20, "magnetic_order": "antiferromagnetic"}, "notes_on_the_results": {"notes": ["Every transition is moved up by 1.33 eV, which makes the least direct gap 3.19 eV, as in HSE06. That is also its band gap, to within 0.02 eV.", "The transition across r²SCAN+U's least direct gap is forbidden or nearly so: its Kane energy 2|p|²/m is under 0.01 eV. The first transition at that point whose mean Kane energy is 1 eV or more lies 1.48 eV higher.", "Direct absorption that is under 1 per μm, but can still matter in a thick piece, begins at the least direct gap of 3.19 eV.", "Some polarisation reaches 1 per μm at 3.66 eV, and at 3.89 eV all of them do, a spread of 0.23 eV. By axis, it is first reached at 3.89 eV along a, 3.76 eV along b and 3.66 eV along c. In between, the strongest absorption falls back to 2.0 per μm, at 3.88 eV.", "Up to 10 eV, the mean ε₂, smoothed by 0.1 eV, has peaks of 3.6 at 5.8 eV and 6.6 at 7.3 eV.", "Sunlight (AM1.5G) offers 1.1 mA/cm² above the band gap of 3.18 eV, of which a film 500 nm thick on a mirror, with no reflection at its front, absorbs 0.2. With only the radiative loss of a perfect absorber with that gap, a film's efficiency would be 0.6%.", "The remaining notes are on the crystal's structure and ground state.", "The crystal lies 20 meV per atom above another structure of this formula, one from Alexandria in space group C2/c."]}, "run_times": {"this_property": ["HSE06 single point with band energies, 2 runs (28 atoms, 24 k-points, bands at 5 k-points, spin-polarised): 8.9 to 13 min each on 16 vCPUs (Intel Xeon).", "PBEsol+U single point, 2 runs (28 atoms, 8 k-points, spin-polarised): 31 to 34 s each on 4 vCPUs (Intel Xeon).", "PBEsol+U search for the lowest filling of the orbitals (28 atoms, 8 k-points, spin-polarised, light settings): 2.8 min on 4 vCPUs (Intel Xeon).", "r²SCAN+U single point with independent-particle optics, 2 runs (28 atoms, 120 k-points, spin-polarised): 92 s (1 k-point for the optics, 108 empty bands) and 32 min (153 empty bands, k·p interpolation between the k-points) on 16 vCPUs (Intel Xeon).", "Together these used 15 vCPU-hours."]}}